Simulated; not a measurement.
{"formula": "MnIr2", "space_group": "Cm", "property": "orbital make-up of the electronic states", "method": {"name": "r²SCAN, with Löwdin's projections of the states", "program": "our DFT code", "known_error": "In our tests on 61 crystals, our DFT code and VASP agreed within 0.05 eV on a centre and 1 point on a share nine times in ten, but another choice of orbitals often changes a share by 10 to 60% of itself, and typically moves a centre by 0.1 eV, or by 0.3 for an early metal's d and 0.7 for a metal's p."}, "notes": ["Our DFT code projects the states on free atoms' orbitals, made orthogonal by Löwdin's method, and our own script averages over energy, so counts and shares are approximate.", "A shell's centre is the mean energy of the middle 80% of its filled states, over all its element's atoms, and its marks are the means around their 10% and 90% points. Its count includes its share of the bonds, so a formally empty shell has one too.", "Energies are from the Fermi level, and states are counted down to −12 eV. A shell may have gaps between its marks, so its centre is a mean and needn't be a level. Weight in a distant band can pull a mark far out, and the centre too.", "Densities of states are of both spins, and are converged to about 5%, except beside narrow peaks and in dips. Those at the Fermi level are averaged over about 0.1 eV, so beside a steep edge they take in its tail.", "The rest of the states lies in shells that aren't named, such as most elements' outer s, or in no orbital, as between the atoms. Most metals' empty p shells aren't projected on, so their neighbours' counts and shares take in part of that weight.", "These states are calculated without spin–orbit coupling, which would split Ir 5d.", "The remaining notes are on the crystal's structure and ground state.", "r²SCAN can give a metal moments that are too large, or that the real one lacks, and can choose the wrong order.", "r²SCAN's large moments on Mn made several metals' volumes over 5% too large in our tests."], "caution": "The crystal's structure or ground state is in some doubt; see the notes after the results.", "values": {"filled_shells": {"Mn 3d": {"electrons_per_atom": 5.6, "centre_eV": -3.02, "lower_mark_eV": -5.3, "upper_mark_eV": -1.0}, "Ir 5d": {"electrons_per_atom": 7.9, "centre_eV": -3.69, "lower_mark_eV": -6.4, "upper_mark_eV": -1.0}}, "states_at_the_fermi_level_per_eV_per_atom": 0.64, "mean_states_per_eV_per_atom_in_ranges_from_the_fermi_level": {"−1.5 to 0 eV": 0.87, "−0.3 to 0 eV": 0.66, "0 to 0.3 eV": 0.73, "0 to 1.5 eV": 0.74}, "shares_at_the_fermi_level_percent": {"Ir 5d": 72, "Mn 3d": 18, "the rest": 10}, "states_at_the_fermi_level_per_eV_per_atom_of_its_element": {"Mn 3d": 0.35, "Ir 5d": 0.69}}, "structure": {"cell": {"a": 9.834, "b": 2.737, "c": 6.424, "beta": 103.56}, "sites": [["Mn", "2a", 0, 0, 0], ["Mn", "2a", 0.3246, 0, 0.6611], ["Ir", "2a", 0.0494, 0, 0.6126], ["Ir", "2a", 0.3836, 0, 0.2775], ["Ir", "2a", 0.6603, 0, 0.3284], ["Ir", "2a", 0.7216, 0, 0.9413]], "relaxed_in": "r²SCAN", "starting_structure": "a calculated one from the Alexandria database"}, "ground_state": {"method": "r²SCAN", "program": "our DFT code", "energy_above_hull_meV_per_atom": 46, "magnetic_order": "antiferromagnetic"}, "notes_on_the_results": {"notes": ["Within 1.5 eV of the Fermi level the density of states, per eV and atom and averaged over about 0.1 eV, is highest (1.07) at −1.25 eV. Within 1.5 eV of the Fermi level it is lowest (0.62) at −0.10 eV.", "The remaining notes are on the crystal's structure and ground state.", "In its magnetic order, a distortion strains the crystal by up to 0.4% and shifts atoms by up to 0.03 Å, which is averaged out in the structure that is given."]}, "run_times": {"this_property": ["Our DFT code, r²SCAN single point with density of states (12 atoms, 336 k-points, 2,002-point k-mesh for the density of states, spin-polarised): 5.7 min on 16 vCPUs (AMD EPYC)."]}}